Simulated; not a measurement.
{"fragment": "CH2CCHC(CH)O", "formula": "C5H4O", "face": "RuAl(110)", "about": "Part of a network of reactions for the thermal atomic layer deposition of RuAl on itself. The slab was cut from the crystal at rev-vdW-DF2's lattice (a = 2.993 Å), and is 6.3 Å thick, with its lowest 50% of atoms held and Al and Ru outermost. In rev-vdW-DF2 its surface energy is 42% above that of the lowest face that was tried, (100), at chemical potentials midway between those of the film's equilibria with its two neighbouring solids. In rev-vdW-DF2's tests of this slab with Cl, CO and an adatom, a finer k-mesh than the energies' moved an energy of adsorption by up to 0.007 eV (0.4%), a wider cell (where the site was the same) by 0.01 eV (0.6%), and more held layers by 0.05 eV (2.7%), where the percentages are of those energies' mean size. The clean slab has no moment in rev-vdW-DF2, but r²SCAN+rVV10 has a magnetic state that is 1 meV an atom lower, which isn't used.", "method": "Plane-wave PAW DFT. rev-vdW-DF2 made the structures and vibrations, from starts that learned potentials proposed, and r²SCAN+rVV10, optB88-vdW and RPBE are single points on those structures. optB88-vdW is close kin to rev-vdW-DF2, so their agreement shows little, and RPBE has no dispersion, so it binds large fragments too weakly. A star marks what is adsorbed. Each fragment is alone in its cell on a clean face, where a film that grows is crowded and rough. Energies are electronic, with no zero-point energy unless they say so. The slab is Al32Ru32, with its lowest 32 atoms held, in a cell of 1.01 nm² by 22.5 Å, with a dipole correction. Its k-mesh is 2×2 shifted for structures and 3×3 for energies, which are extrapolated from a Gaussian smearing of 0.2 eV. Each energy had a search for lower electronic states. rev-vdW-DF2's also tested for a magnet, and the other methods have spin only where it found one. Free molecules and solids were relaxed in rev-vdW-DF2 too, in cells and meshes of their own, and each method has one cutoff for them and the slab. Atoms count as bonded within 1.22 times the sum of their covalent radii plus 0.1 Å, and hollows of different stacking aren't told apart. Wavenumbers are with the slab held still, so by the reduced mass the stretch of a bond to one of its atoms is too low, by up to about half where that atom is much the lighter.", "search": "The learned potential PET-MAD relaxed 112 starts, which were made by docking it at random sites. It then tried 96 changes to the lowest. Another learned potential relaxed 144 more starts. DFT relaxed 5 of the proposed structures.", "known_errors": ["Against 9 binding energies of H, O and small molecules on Ru, Rh and Ir, derived from measurements, the mean absolute error was 0.33 eV (29% of the mean size) in rev-vdW-DF2, 0.49 (43%) in r²SCAN+rVV10, 0.33 (29%) in optB88-vdW and 0.29 (25%) in RPBE. In rev-vdW-DF2, all of them were too strong. RPBE's error is mostly that of NH₃ and two alkanes, which it binds too weakly or not at all. In rev-vdW-DF2, 7 differences between them of over 0.2 eV (0.61 on average) were 25% off, and 100% had the right sign. So rev-vdW-DF2 missed our pass mark (0.2 eV and 25%, with differences under 50% off and 85% right in sign). Trends between faces are barely tested. No measured case had a halogen, a precursor or a large ligand, or was on Mo or a compound.", "A random 75 early fragments were searched again, about three times as hard and from another seed. In rev-vdW-DF2 that found a state over 0.1 eV lower (3% of a mean formation energy) in 6 of them, by at most 0.8 eV. The larger ones among them had had about 50 to 65 starts on PET-MAD, where later ones have 112."], "first_starts_that_became_something_else_on_PET-MAD": {"CH2CCHCHCO*": 3, "CH2CCHCCH* + O*": 2, "cyclo[C(CH2)CHC(O)CH]*": 2, "cyclo[C(CH)CHC(CH2)O]*": 1, "others": 2}, "formation_energy_eV": {"reaction": "5 CH4(g) + H2O(g) → CH2CCHC(CH)O* + 9 H2(g)", "rev-vdW-DF2": 5.17, "r²SCAN+rVV10": 5.74, "optB88-vdW": 5.19, "RPBE": 7.33, "range": "2.16 eV, 37% of their mean size (0.57 eV without RPBE)", "signs": "agree"}, "in_rev-vdW-DF2": {"bonded": "C to 2 Ru; C to 1 Al and 1 Ru (×2); O to 1 Al; C to 1 Ru (×2)", "bonds_to_the_slab_Å": {"C1–Ru(s)": [2.05, 2.15], "C3–Ru(s)": [2.17], "C3–Al(s)": [2.48], "O4–Al(s)": [1.83], "C5–Ru(s)": [2.21], "C7–Al(s)": [2.01], "C7–Ru(s)": [2.28], "C8–Ru(s)": [2.24]}, "own_bonds_Å": {"C1–C3": 1.46, "C3–O4": 1.35, "C3–C5": 1.44, "C5–C7": 1.45, "C7–C8": 1.42}, "bader_charge_e": -1.97, "bader_charges_e": {"C1": -0.39, "C3": 0.5, "O4": -1.28, "C5": -0.1, "C7": -0.63, "C8": -0.16}, "work_function_eV": {"clean": 4.91, "with_it": 4.74}, "d_band_centre_of_the_bonded_atoms_when_clean_eV": -0.83, "largest_move_of_a_slab_atom_Å": 0.25, "poses_and_their_eV_above_it_on_the_structures_mesh": [["C to 2 Ru; C to 1 Al and 1 Ru (×2); O to 1 Al; C to 1 Ru (×2)", 0.0], ["C to 2 Ru (×2); C to 1 Al and 1 Ru; O to 1 Al; C to 1 Ru (×2)", 0.05], ["C to 2 Ru; C to 1 Al and 1 Ru; O to 1 Al; C to 1 Ru (×2); C to 1 Al and 2 Ru", 0.05], ["C to 2 Ru; C to 1 Al and 1 Ru (×3); O to 1 Al; C to 1 Ru", 0.12], ["C to 1 Al and 2 Ru; C to 1 Al; O to 1 Al and 1 Ru; C to 1 Ru (×2); C to 2 Ru", 0.13]], "structure_Å": "C1 0.00 0.00 1.60; H2 0.59 -0.56 2.34; C3 -0.24 1.41 1.89; O4 -1.46 1.96 1.67; C5 0.94 2.20 2.11; H6 1.72 1.78 2.77; C7 1.01 3.59 1.70; C8 2.05 4.45 2.14; H9 1.83 5.52 2.28; H10 2.80 4.09 2.86; Ru(s) -0.87 -1.09 0.09; Ru(s) 1.01 1.21 0.13; Al(s) -1.85 1.33 -0.01; Al(s) -0.11 3.89 0.06; Ru(s) 2.59 3.79 0.07"}, "run_times": ["a search for a fragment's poses with the learned potential PET-MAD (74 atoms): 828 s on 16 vCPUs (Intel Xeon).", "relaxations with a learned potential, and not DFT (74 atoms): 25 s on one shared H100.", "rev-vdW-DF2 relaxation of a slab, 6 runs (64 to 74 atoms): 22 to 211 s each on 16 vCPUs (AMD EPYC, Intel Xeon).", "rev-vdW-DF2 single point on a slab, with a search for lower electronic states, 4 runs (64 to 74 atoms): 40 to 566 s each on 16 vCPUs (AMD EPYC, Intel Xeon).", "r²SCAN+rVV10 single point on a slab, with a search for lower electronic states, 2 runs (64 to 74 atoms): 60 to 183 s each on 16 vCPUs (AMD EPYC, Intel Xeon).", "optB88-vdW single point on a slab, with a search for lower electronic states, 2 runs (64 to 74 atoms): 61 to 161 s each on 16 vCPUs (Intel Xeon).", "RPBE single point on a slab, with a search for lower electronic states, 2 runs (64 to 74 atoms): 22 to 32 s each on 16 vCPUs (AMD EPYC, Intel Xeon).", "rev-vdW-DF2 force constants of an adsorbate by finite differences in the DFT code, 2 runs (74 atoms): 370 to 438 s each on 16 vCPUs (AMD EPYC)."]}